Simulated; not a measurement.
{"formula": "Ca5Bi3", "space_group": "P6_3/mcm", "property": "a calculation that gave no result", "of": {"calculation": "magnetocrystalline anisotropy", "settings": {"functional": "r2SCAN", "self-consistent": false}}, "method": {"name": "magnetocrystalline anisotropy, for the crystal as relaxed in r²SCAN+rVV10", "program": "dft"}, "notes": ["The remaining notes are on the crystal's structure and ground state.", "r²SCAN+rVV10 can give a metal moments that are too large, or that the real one lacks, and can choose the wrong order."], "caution": "The crystal's structure or ground state is in some doubt; see the notes after the results.", "structure": {"cell": {"a": 9.161, "c": 7.05}, "sites": [["Ca", "4d", "1/3", "2/3", 0], ["Ca", "6g", 0.2498, 0, 0.25], ["Bi", "6g", 0.6105, 0, 0.25]], "relaxed_in": "r²SCAN+rVV10", "starting_structure": "a calculated one from the Materials Cloud three-dimensional crystals database, as copied in the data set Massive Atomic Diversity"}, "ground_state": {"method": "r²SCAN+rVV10", "program": "dft", "energy_above_hull_meV_per_atom": 11, "magnetic_order": "ferromagnetic"}, "notes_on_the_results": {"notes": ["The anisotropy is not settled, since the spins' response to spin–orbit coupling could not be solved.", "The remaining notes are on the crystal's structure and ground state.", "The crystal lies 11 meV per atom above another structure of this formula, one from the Materials Project in space group Pnma."]}, "run_times": {"this_calculation": ["r²SCAN single point with force-theorem magnetic anisotropy, stopped by an error (16 atoms, 96 k-points, spin-polarised): 74 s on 16 vCPUs (AMD EPYC)."]}}